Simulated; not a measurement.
{"formula": "RbInP2Se6", "space_group": "P-1", "property": "orbital make-up of the electronic states", "method": {"name": "r²SCAN+rVV10, with Löwdin's projections of the states", "program": "our DFT code", "known_error": "In our tests on 61 crystals, our DFT code and VASP agreed within 0.05 eV on a centre and 1 point on a share nine times in ten, but another choice of orbitals often changes a share by 10 to 60% of itself, and typically moves a centre by 0.1 eV, or by 0.3 for an early metal's d and 0.7 for a metal's p."}, "notes": ["Our DFT code projects the states on free atoms' orbitals, made orthogonal by Löwdin's method, and our own script averages over energy, so counts and shares are approximate.", "A shell's centre is the mean energy of the middle 80% of its filled states, over all its element's atoms, and its marks are the means around their 10% and 90% points. Its count includes its share of the bonds, so a formally empty shell has one too.", "Energies are from the valence-band top, and states are counted down to −17 eV. A shell may have gaps between its marks, so its centre is a mean and needn't be a level. Weight in a distant band can pull a mark far out, and the centre too.", "The shares of the highest filled and the lowest empty state are means over any states that are degenerate with them. Those within 0.3 eV can differ, since a flatter band nearby can outweigh that state.", "The rest of the states lies in shells that aren't named, such as most elements' outer s, or in no orbital, as between the atoms. Most metals' empty p shells aren't projected on, so their neighbours' counts and shares take in part of that weight.", "These states are calculated without spin–orbit coupling, which would split In 5p, Rb 4p and Se 4p.", "The remaining notes are on the crystal's structure and ground state.", "The gap in r²SCAN+rVV10 is typically 20 to 30% too narrow, by our tests."], "structure": {"cell": {"a": 6.502, "b": 7.696, "c": 12.284, "alpha": 100.57, "beta": 93.77, "gamma": 112.9}, "sites": [["Rb", "2i", 0.2195, 0.3224, 0.0486], ["In", "2i", 0.292, 0.0683, 0.5908], ["P", "2i", 0.0685, 0.6563, 0.2995], ["P", "2i", 0.1997, 0.9411, 0.2468], ["Se", "2i", 0.0527, 0.2792, 0.5362], ["Se", "2i", 0.0933, 0.9859, 0.7745], ["Se", "2i", 0.1959, 0.5579, 0.8243], ["Se", "2i", 0.3331, 0.9098, 0.0934], ["Se", "2i", 0.3593, 0.5821, 0.324], ["Se", "2i", 0.4639, 0.1505, 0.3894]], "relaxed_in": "r²SCAN+rVV10", "starting_structure": "a calculated one from the Open Quantum Materials Database"}, "values": {"filled_shells": {"Rb 4p": {"electrons_per_atom": 6.0, "centre_eV": -10.47, "lower_mark_eV": -10.6, "upper_mark_eV": -10.3}, "In 5s": {"electrons_per_atom": 1.0, "centre_eV": -5.92, "lower_mark_eV": -11.5, "upper_mark_eV": -3.4}, "In 5p": {"electrons_per_atom": 1.6, "centre_eV": null, "lower_mark_eV": null, "upper_mark_eV": -1.7}, "P 3p": {"electrons_per_atom": 3.0, "centre_eV": null, "lower_mark_eV": null, "upper_mark_eV": -2.7}, "Se 4p": {"electrons_per_atom": 4.5, "centre_eV": -2.21, "lower_mark_eV": -5.8, "upper_mark_eV": -0.5}}, "shares_within_0.3_eV_of_the_valence_band_top_percent": {"Se 4p": 96, "P 3p": 1, "the rest": 3}, "shares_within_0.3_eV_of_the_conduction_band_bottom_percent": {"Se 4p": 38, "In 5s": 30, "P 3p": 5, "the rest": 26}, "shares_of_the_highest_filled_state_percent": {"Se 4p": 97, "P 3p": 1, "the rest": 2}, "shares_of_the_lowest_empty_state_percent": {"Se 4p": 32, "In 5s": 30, "P 3p": 5, "the rest": 32}}, "ground_state": {"method": "r²SCAN+rVV10", "program": "our DFT code", "energy_above_hull_meV_per_atom": 0, "magnetic_order": "none"}, "notes_on_the_results": {"notes": ["Part of In 5p lies far down, among the s bands, which pull its lower mark down to −14.1 eV, and can pull its centre too, which comes out at −5.72 eV, so neither is given as a value.", "Part of P 3p lies far down, among the s bands, which pull its lower mark down to −13.0 eV, and can pull its centre too, which comes out at −6.32 eV, so neither is given as a value.", "The highest energy at which Rb 4p holds most of the states is −10.35 eV, with no empty range between that and the next filled states."]}, "run_times": {"this_property": ["Our DFT code, r²SCAN+rVV10 single point with density of states (20 atoms, 60 k-points, 400-point k-mesh for the density of states): 2.3 min on 16 vCPUs (Intel Xeon)."]}}